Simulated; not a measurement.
{"material": "rutile TiO₂ with 1 In for Ti and 1 P for Ti in 8 formula units, in the lowest arrangement found, stress-free", "wanted": "its energy against competing phases", "series": ["rutile TiO₂ with 1 M for Ti and 1 P for Ti in 8 formula units, in the lowest arrangement found, stress-free: M changes", "rutile TiO₂ with 1 In for Ti in 8 formula units, made neutral, in the lowest arrangement found, stress-free: what makes it neutral changes", "rutile TiO₂ with 1 In for Ti and 1 M for Ti in 8 formula units, in the lowest arrangement found, stress-free: M changes", "rutile TiO₂ with n times 1 In for Ti and 1 P for Ti, in the lowest arrangement found, stress-free: the share changes"], "method": "Plane-wave PAW DFT in VASP 6.6.1 (a patched build, r10), at 0 K and without spin, in a neutral periodic cell, Ti₆InPO₁₆. It has a cutoff of 600 eV, mostly the GW potentials, a correction for Pulay stress, and 16 k-points, moved a quarter of a step off Γ. The learned potential PET-MAD relaxed all 4 distinct arrangements of the added and missing atoms. It then searched for distortions from 37 shaken starts, and PBEsol relaxed its lowest 3 minima and went on from the lowest. Each functional relaxed the atoms and the lattice itself, and went on downhill wherever a vibration at Γ was unstable, alone or with a strain, whose stiffness was taken from the learned potential. So only distortions with this cell's period were tried. Each other phase has its own search and relaxations, in a cell and on a k-mesh of its own. The α-PbO₂-type cell had no test of its vibrations in DFT. HSE06's energies are for the r²SCAN+rVV10 structures, as PBEsol's on a fine k-mesh plus the hybrid's change from it on a coarse one.", "definitions": "A formula unit is that of the undoped host, TiO₂, with its share of any added or missing atoms. Energies have no zero-point or thermal part, and no surfaces. A cell's framework is the bonds of the cations on Ti's sites, up to 1.3 times each one's mean length. The cell counts as its phase while it keeps most of the ideal framework's bonds, gains few others, and keeps roughly its shape, so it may be tilted, distorted, or rebuilt around a dopant. Coordinations are Hoppe's effective ones.", "known_errors": ["Against measurements, where the first method is judged by marks that were set beforehand.", "The enthalpy from undoped rutile to anatase, brookite and α-PbO₂-type TiO₂, in r²SCAN+rVV10, PBEsol, the LDA and HSE06: 3 changes are off by 169%, 287%, 240% and 305% of their mean size (mark 50%); the sign is right in 0, 0, 0 and 0 of 3 (mark 100%). That misses.", "Every method here puts undoped anatase, brookite and α-PbO₂-type TiO₂ below rutile, though all three are measured to lie above it.", "In four cases, finer k-meshes moved these energies by up to 1.5 meV per formula unit (6% of that difference), and HSE06's by up to 4 meV (1% of that one).", "A doped cell is one arrangement, and not an average over them. So the arrangement, and the cell's shape, can decide the sign of a change, and of a trend with the share.", "The learned potential slightly favours polar forms. Of the first 135 cells that were searched again from another seed, two ended lower, by 1 and 4 meV per formula unit. "], "the anatase phase's energy over the rutile one's, in meV per formula unit": {"r²SCAN+rVV10": -29.0, "PBEsol": -74.3, "LDA": -44.5, "HSE06": -112.2, "methods_agree_on_the_sign": "yes"}, "the α-PbO₂-type phase's energy over the rutile one's, in meV per formula unit": {"r²SCAN+rVV10": -81.7, "PBEsol": -48.1, "LDA": -43.9, "HSE06": -64.0, "methods_agree_on_the_sign": "yes"}, "changes": {"from": "rutile TiO₂, stress-free", "the anatase phase's energy over the rutile one's, in meV per formula unit": {"r²SCAN+rVV10": -24.7, "PBEsol": -11.5, "LDA": -9.9, "HSE06": -20.9, "methods_agree_on_the_sign": "yes"}, "the α-PbO₂-type phase's energy over the rutile one's, in meV per formula unit": {"r²SCAN+rVV10": -55.1, "PBEsol": -25.7, "LDA": -15.4, "HSE06": -57.8, "methods_agree_on_the_sign": "yes"}}, "each_phase_in_r²SCAN+rVV10": {"rutile": {"space_group": "Cm", "a_b_c_A": [4.618, 4.618, 2.951], "volume_per_formula_unit_A3": 31.45, "mean_bond_A_and_coordination": {"Ti": [1.939, 5.5], "P": [1.659, 4.9], "In": [2.119, 6.0]}, "framework's_bonds": {"ideal": 48, "lost": 1, "new": 0}, "largest_shift_from_an_ideal_site_A": 0.39, "HSE06_gap_eV": 3.72}, "anatase": {"space_group": "Cm", "a_b_c_A": [3.64, 3.772, 9.992], "volume_per_formula_unit_A3": 34.3, "mean_bond_A_and_coordination": {"Ti": [1.933, 5.7], "In": [2.139, 5.5], "P": [1.638, 4.7]}, "framework's_bonds": {"ideal": 48, "lost": 1, "new": 0}, "largest_shift_from_an_ideal_site_A": 0.67, "HSE06_gap_eV": 3.9}, "α-PbO₂-type": {"space_group": "P1", "a_b_c_A": [4.587, 5.644, 4.818], "volume_per_formula_unit_A3": 31.18, "mean_bond_A_and_coordination": {"Ti": [1.916, 4.9], "P": [1.563, 4.0], "In": [2.152, 5.7]}, "framework's_bonds": {"ideal": 48, "lost": 2, "new": 0}, "largest_shift_from_an_ideal_site_A": 0.58, "HSE06_gap_eV": 4.31}}, "run_times": ["a search with the learned potential PET-MAD, 3 runs (24 atoms): 116 to 130 s each on 16 vCPUs (AMD EPYC).", "PBEsol relaxation in VASP, 10 runs (24 atoms): 94 to 906 s each on 16 vCPUs (AMD EPYC, Intel Xeon).", "PBEsol forces on displaced atoms in VASP, 12 runs (24 atoms): 600 to 1,228 s each on 16 vCPUs (AMD EPYC, Intel Xeon).", "r²SCAN+rVV10 relaxation in VASP, 5 runs (24 atoms): 564 to 1,405 s each on 16 vCPUs (AMD EPYC, Intel Xeon).", "PBEsol permittivity and Born charges by perturbation theory in VASP, 3 runs (24 atoms): 896 to 1,431 s each on 16 vCPUs (AMD EPYC).", "r²SCAN+rVV10 forces on displaced atoms in VASP, 7 runs (24 atoms): 524 to 1,122 s each on 16 vCPUs (AMD EPYC, Intel Xeon).", "r²SCAN+rVV10 relaxation under constant forces in VASP, 6 runs (24 atoms): 1,001 to 1,602 s each on 16 vCPUs (AMD EPYC, Intel Xeon).", "r²SCAN+rVV10 levels on a fine mesh in VASP (24 atoms): 629 s on 16 vCPUs (AMD EPYC).", "PBEsol relaxation under constant forces in VASP, 3 runs (24 atoms): 204 to 1,247 s each on 16 vCPUs (AMD EPYC).", "PBEsol levels on a fine mesh in VASP, 4 runs (24 atoms): 208 to 390 s each on 16 vCPUs (AMD EPYC, Intel Xeon).", "LDA relaxation in VASP, 3 runs (24 atoms): 201 to 673 s each on 16 vCPUs (AMD EPYC).", "LDA forces on displaced atoms in VASP, 6 runs (24 atoms): 99 to 777 s each on 16 vCPUs (AMD EPYC, Intel Xeon).", "LDA permittivity and Born charges by perturbation theory in VASP (24 atoms): 1,451 s on 16 vCPUs (AMD EPYC).", "LDA relaxation under constant forces in VASP, 2 runs (24 atoms): 438 to 503 s each on 16 vCPUs (AMD EPYC).", "LDA levels on a fine mesh in VASP (24 atoms): 294 s on 16 vCPUs (AMD EPYC).", "HSE06 single point in VASP, 3 runs (24 atoms): 774 to 816 s each on 32 vCPUs (AMD EPYC, Intel Xeon).", "dielectric-dependent hybrid single point in VASP (24 atoms): 759 s on 32 vCPUs (AMD EPYC).", "a search with the learned potential PET-MAD (24 atoms): 167 s on 32 vCPUs (AMD EPYC)."]}